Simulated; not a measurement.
{"material": "HfO2 with V on 3.12% of the cation sites and N on 1.56% of the anion sites, stress-free", "series": ["Fluorite oxides with 1 V on cation sites and 1 N on anion sites, in a cell of 32 formula units, stress-free: the host changes", "HfO2 with 1 X on cation sites and 1 N on anion sites, in a cell of 32 formula units, stress-free: the element X changes", "HfO2 with n V on cation sites and n N on anion sites, in a cell of 32 formula units, stress-free: the number n changes"], "method": "Plane-wave PAW DFT in our DFT code, with static nuclei, in a neutral periodic cell of 32 formula units, Hf31VO63N. Structures were searched with the learned potential PET-MAD, which also proposed the steps, and relaxed on r²SCAN+rVV10's forces at the k-point (¼, ¼, ¼). Values in r²SCAN, PBEsol and LDA are each relaxed again in that functional, on its own lattice, and HSE06's are single points on the r²SCAN+rVV10 structures. Energies, gaps and charges are taken on four k-points that include Γ, after a search for lower electronic states, which also tries spin in the main method, and in the others if the gap is narrow. A gap is between the last filled and the first empty level there, a defect's included. The smooth cutoff is centred at 570 eV, or 510 eV in HSE06. The cell's edges are free and its angles held, but for the monoclinic phase's own. The polar phase's long axis is a, its polar and spacer layers alternate along b, and its polar axis is c. Space groups are those of the pure oxides. Each phase was tested for a plateau by relaxing its atoms further, towards 0.001 eV/Å, and then its cell if they moved, and any fall of over 0.5 meV per formula unit was kept. The cations are in one fixed quasi-random arrangement. Coordinations are Hoppe's effective ones, with their weighted bond lengths. PET-MAD tried each compensating vacancy or guest anion on each site in turn, separately in each stress-free phase. The search for the tetragonal phase leans against forms in which Hf and Zr lose their eighth bond, and of two searches for a sevenfold phase, one that keeps it whole is preferred to one that half collapses. Two cells' levels are lined up by the mean electrostatic potential at their O atoms. There is no vibrational, surface or interface energy.", "known_errors": ["The checks against measurements give mean differences, for r²SCAN+rVV10 unless another method is named. Our marks were set beforehand. A value's is in brackets, and changes between compositions or stresses have to be within 50% of their size, with 80% going the right way.", "The polar phase's lattice constants, against measured ones of HfO2 with Ce, Y or Zr and of ZrO2: 0.6% off on 16 values (mark 1%). This met our marks.", "The HSE06 gap, against a film of Hf0.5Zr0.5O2: 6% too high on 1 value (mark 10%). This met our marks.", "The tetragonal phase's energy over the monoclinic's at 0 K, against the heats of that change in hot HfO2 and ZrO2: 28% too high on 2 values (mark 30%); the change is 98% off. This missed our marks.", "Whether the dopants with which one lab found a high remanent polarisation (Y, La, Sr, Ba, Nd, Sm and Er) favour polar over monoclinic HfO2, at 6.25%, more than those with a low one (Al, Ga, In, Mg, Co and Ni): 42 of 42 pairs go the right way. This met our marks. The order within either group wasn't tested.", "Which way HfO2's phases move with more Y, Sr, Ba, Mg or Ce, against experiment: 5 of 6 go the right way. This met our marks. The wrong one is Mg's.", "Other dopants weren't checked, nor the effects of vacancies or strain.", "VASP's r²SCAN+rVV10 differs by 6% on 23 energies (of 36 meV per formula unit on average).", "In undoped crystals, on 33 energies (of 47 meV per formula unit on average), the differences from the RPA are 6% for r²SCAN+rVV10, 33% for r²SCAN, 13% for PBEsol, 35% for LDA and 50% for HSE06.", "A doped cell's stress-free phases are searched twice, the second time harder. So a lower form may remain.", "Another quasi-random arrangement of the dopants changed 84 energies between phases by 24% on average, and 28 meV per formula unit at most."], "doubts": ["Some of these results are doubtful; see the notes after them."], "energy_over_the_polar_phase_meV_per_formula_unit": {"monoclinic (P2₁/c)": {"r²SCAN+rVV10": -45.1, "r²SCAN": -61.6, "PBEsol": -61.9, "LDA": -50.7, "HSE06": -69.5, "methods_agree_on_the_sign": "yes"}, "antipolar orthorhombic (Pbca)": {"r²SCAN+rVV10": -16.5, "r²SCAN": -11.1, "PBEsol": -14.1, "LDA": -17.0, "HSE06": -7.1, "methods_agree_on_the_sign": "yes"}, "tetragonal (P4₂/nmc)": {"r²SCAN+rVV10": 59.3, "r²SCAN": 56.0, "PBEsol": 51.9, "LDA": 53.7, "HSE06": 50.8, "methods_agree_on_the_sign": "yes"}, "non-polar orthorhombic (Pbcn)": {"r²SCAN+rVV10": 52.0, "r²SCAN": 9.1, "PBEsol": 49.8, "LDA": 107.7, "HSE06": -13.9, "methods_agree_on_the_sign": "no"}}, "lowest_of_these": {"r²SCAN+rVV10": "monoclinic", "r²SCAN": "monoclinic", "PBEsol": "monoclinic", "LDA": "monoclinic", "HSE06": "monoclinic"}, "changes": {"from": "HfO2, stress-free", "the monoclinic (P2₁/c) phase's energy over the polar phase's, in meV per formula unit": {"r²SCAN+rVV10": -0.9, "r²SCAN": 0.1, "PBEsol": -1.1, "LDA": -1.1, "HSE06": -0.2, "methods_agree_on_the_sign": "too close to tell"}, "the antipolar orthorhombic (Pbca) phase's energy over the polar phase's, in meV per formula unit": {"r²SCAN+rVV10": 3.3, "r²SCAN": 4.9, "PBEsol": 2.6, "LDA": 1.6, "HSE06": 6.3, "methods_agree_on_the_sign": "too close to tell"}, "the tetragonal (P4₂/nmc) phase's energy over the polar phase's, in meV per formula unit": {"r²SCAN+rVV10": -22.0, "r²SCAN": -26.7, "PBEsol": -23.4, "LDA": -14.6, "HSE06": -26.4, "methods_agree_on_the_sign": "yes"}, "the non-polar orthorhombic (Pbcn) phase's energy over the polar phase's, in meV per formula unit": {"r²SCAN+rVV10": -13.9, "r²SCAN": -11.3, "PBEsol": -12.8, "LDA": -15.3, "HSE06": -9.8, "methods_agree_on_the_sign": "yes"}, "the polar phase's gap, in eV": {"r²SCAN+rVV10": -2.61, "r²SCAN": -2.59, "PBEsol": -2.33, "LDA": -2.2, "HSE06": -2.4, "methods_agree_on_the_sign": "yes"}, "the polar phase's last filled and first empty levels, in eV": {"HSE06": [0.2, -2.21]}}, "phases": {"polar orthorhombic (Pca2₁)": {"search": "PET-MAD relaxed 91 starts, of which 91 kept this phase, and r²SCAN+rVV10 refined 10.", "r²SCAN+rVV10": {"a_b_c_A": [5.236, 5.008, 5.039], "volume_per_cation_site_A3": 33.04, "by_element": {"V": {"coordination": 3.8, "bond_A": 1.839, "bader_charge_e": 2.19}, "Hf": {"coordination": 6.7, "bond_A": 2.129, "bader_charge_e": 2.73}, "O": {"coordination": 3.4, "bond_A": 2.125, "bader_charge_e": -1.36}, "N": {"coordination": 1.0, "bond_A": 1.644, "bader_charge_e": -1.18}}, "mean_anion_shifts_from_fluorite_A": {"tetragonal_along_a": 0.362, "polar_along_c": 0.279, "antipolar_along_c": 0.283}, "rms_shift_from_the_pure_phase_A": 0.07}, "r²SCAN": {"a_b_c_A": [5.255, 5.021, 5.055]}, "PBEsol": {"a_b_c_A": [5.232, 5.008, 5.037]}, "LDA": {"a_b_c_A": [5.179, 4.966, 4.991]}, "gap_eV": {"r²SCAN+rVV10": 2.37, "r²SCAN": 2.39, "PBEsol": 2.05, "LDA": 2.17, "HSE06": 3.74}, "lowest_sites_found": [{"what": "N", "bonded_sites": ["Hf", "Hf", "V"], "nearest_dopant_A": 2.0}]}, "monoclinic (P2₁/c)": {"search": "PET-MAD relaxed 91 starts, of which 91 kept this phase, and r²SCAN+rVV10 refined 10.", "r²SCAN+rVV10": {"a_b_c_A": [5.258, 5.087, 5.172], "angles_deg": [90.0, 90.0, 99.3], "volume_per_cation_site_A3": 34.13, "by_element": {"V": {"coordination": 3.0, "bond_A": 1.772, "bader_charge_e": 2.17}, "Hf": {"coordination": 6.7, "bond_A": 2.126, "bader_charge_e": 2.72}, "O": {"coordination": 3.4, "bond_A": 2.122, "bader_charge_e": -1.35}, "N": {"coordination": 1.0, "bond_A": 1.622, "bader_charge_e": -1.14}}}, "r²SCAN": {"a_b_c_A": [5.293, 5.111, 5.169], "angles_deg": [90.0, 90.0, 99.5]}, "PBEsol": {"a_b_c_A": [5.267, 5.093, 5.166], "angles_deg": [90.0, 90.0, 99.7]}, "LDA": {"a_b_c_A": [5.209, 5.044, 5.132], "angles_deg": [90.0, 90.0, 99.6]}, "gap_eV": {"r²SCAN+rVV10": 2.53, "r²SCAN": 2.51, "PBEsol": 2.23, "LDA": 2.26, "HSE06": 3.85}, "last_filled_and_first_empty_levels'_shifts_from_the_polar_phase_eV": {"HSE06": [-0.08, 0.04]}, "lowest_sites_found": [{"what": "N", "bonded_sites": ["Hf", "Hf", "V"], "nearest_dopant_A": 2.1}]}, "antipolar orthorhombic (Pbca)": {"search": "PET-MAD relaxed 91 starts, of which 91 kept this phase, and r²SCAN+rVV10 refined 10.", "r²SCAN+rVV10": {"a_b_c_A": [5.212, 4.981, 5.041], "volume_per_cation_site_A3": 32.72, "by_element": {"V": {"coordination": 3.6, "bond_A": 1.858, "bader_charge_e": 2.17}, "Hf": {"coordination": 6.8, "bond_A": 2.133, "bader_charge_e": 2.73}, "O": {"coordination": 3.5, "bond_A": 2.129, "bader_charge_e": -1.36}, "N": {"coordination": 1.0, "bond_A": 1.637, "bader_charge_e": -1.16}}}, "r²SCAN": {"a_b_c_A": [5.222, 4.996, 5.056]}, "PBEsol": {"a_b_c_A": [5.21, 4.98, 5.039]}, "LDA": {"a_b_c_A": [5.169, 4.938, 4.993]}, "gap_eV": {"r²SCAN+rVV10": 2.59, "r²SCAN": 2.57, "PBEsol": 2.31, "LDA": 2.35, "HSE06": 3.88}, "last_filled_and_first_empty_levels'_shifts_from_the_polar_phase_eV": {"HSE06": [-0.07, 0.07]}, "lowest_sites_found": [{"what": "N", "bonded_sites": ["Hf", "Hf", "V"], "nearest_dopant_A": 2.0}]}, "tetragonal (P4₂/nmc)": {"search": "PET-MAD relaxed 91 starts, of which 91 kept this phase, and r²SCAN+rVV10 refined 9.", "r²SCAN+rVV10": {"a_b_c_A": [5.197, 5.048, 5.068], "volume_per_cation_site_A3": 33.23, "by_element": {"V": {"coordination": 3.9, "bond_A": 1.771, "bader_charge_e": 2.21}, "Hf": {"coordination": 6.6, "bond_A": 2.129, "bader_charge_e": 2.73}, "O": {"coordination": 3.2, "bond_A": 2.118, "bader_charge_e": -1.36}, "N": {"coordination": 1.1, "bond_A": 1.698, "bader_charge_e": -1.34}}, "rms_shift_from_the_pure_phase_A": 0.28, "share_of_Hf_and_Zr_with_eight_bonds_of_those_that_vacancies_allow": 0.35}, "r²SCAN": {"a_b_c_A": [5.22, 5.06, 5.082]}, "PBEsol": {"a_b_c_A": [5.19, 5.048, 5.071]}, "LDA": {"a_b_c_A": [5.131, 5.005, 5.028]}, "gap_eV": {"r²SCAN+rVV10": 2.92, "r²SCAN": 2.93, "PBEsol": 2.57, "LDA": 2.56, "HSE06": 4.08}, "last_filled_and_first_empty_levels'_shifts_from_the_polar_phase_eV": {"HSE06": [0.09, 0.43]}, "lowest_sites_found": [{"what": "N", "bonded_sites": ["Hf", "Hf", "Hf", "V"], "nearest_dopant_A": 2.1}]}, "non-polar orthorhombic (Pbcn)": {"search": "PET-MAD relaxed 91 starts, of which 91 kept this phase, and r²SCAN+rVV10 refined 6.", "r²SCAN+rVV10": {"a_b_c_A": [5.708, 4.89, 5.188], "volume_per_cation_site_A3": 36.2, "by_element": {"V": {"coordination": 4.2, "bond_A": 1.839, "bader_charge_e": 2.23}, "Hf": {"coordination": 5.8, "bond_A": 2.08, "bader_charge_e": 2.74}, "O": {"coordination": 2.9, "bond_A": 2.075, "bader_charge_e": -1.36}, "N": {"coordination": 1.0, "bond_A": 1.663, "bader_charge_e": -1.25}}}, "r²SCAN": {"a_b_c_A": [5.736, 4.893, 5.206]}, "PBEsol": {"a_b_c_A": [5.71, 4.894, 5.183]}, "LDA": {"a_b_c_A": [5.638, 4.872, 5.131]}, "gap_eV": {"r²SCAN+rVV10": 2.68, "r²SCAN": 2.67, "PBEsol": 2.36, "LDA": 2.38, "HSE06": 4.01}, "last_filled_and_first_empty_levels'_shifts_from_the_polar_phase_eV": {"HSE06": [-0.19, 0.09]}, "lowest_sites_found": [{"what": "N", "bonded_sites": ["Hf", "Hf", "V"], "nearest_dopant_A": 2.0}]}}, "r²SCAN+rVV10_structure_of_the_polar_phase": {"cell_A": [[10.472, 0.0, 0.0], [0.0, 10.017, 0.0], [0.0, 0.0, 10.078]], "fractional_positions": {"V": "0.0228 0.9918 0.0082", "Hf": "0.0170 0.0097 0.4991; 0.9867 0.2376 0.2438; 0.9813 0.2394 0.7527; 0.0164 0.5109 0.9997; 0.0155 0.5060 0.5002; 0.9836 0.7401 0.2505; 0.9846 0.7423 0.7456; 0.2362 0.0115 0.2494; 0.2299 0.0094 0.7545; 0.2631 0.2414 0.0019; 0.2662 0.2414 0.5010; 0.2337 0.5091 0.2508; 0.2326 0.5094 0.7492; 0.2672 0.7416 0.0012; 0.2656 0.7427 0.5002; 0.5150 0.0099 0.9997; 0.5164 0.0107 0.5001; 0.4853 0.2426 0.2499; 0.4822 0.2429 0.7499; 0.5153 0.5089 0.9987; 0.5165 0.5095 0.5004; 0.4839 0.7421 0.2511; 0.4828 0.7425 0.7493; 0.7354 0.0087 0.2477; 0.7326 0.0115 0.7481; 0.7660 0.2415 0.9979; 0.7683 0.2418 0.4969; 0.7350 0.5067 0.2496; 0.7345 0.5101 0.7501; 0.7622 0.7436 0.0034; 0.7662 0.7427 0.4990", "O": "0.1390 0.1487 0.1310; 0.1177 0.1459 0.3774; 0.1331 0.1471 0.6293; 0.1035 0.1331 0.8831; 0.0671 0.4115 0.1789; 0.1847 0.4114 0.4317; 0.0651 0.4117 0.6817; 0.1821 0.4099 0.9285; 0.1335 0.6470 0.1262; 0.1160 0.6446 0.3758; 0.1322 0.6462 0.6252; 0.1155 0.6501 0.8762; 0.0646 0.9136 0.1747; 0.1831 0.9100 0.4266; 0.0672 0.9100 0.6772; 0.1857 0.9151 0.9409; 0.3857 0.1065 0.1253; 0.3677 0.1059 0.3750; 0.3820 0.1052 0.6258; 0.3615 0.1085 0.8756; 0.3181 0.3416 0.1810; 0.4346 0.3396 0.4316; 0.3157 0.3415 0.6803; 0.4326 0.3406 0.9313; 0.3837 0.6062 0.1253; 0.3667 0.6060 0.3755; 0.3827 0.6063 0.6247; 0.3656 0.6054 0.8751; 0.3162 0.8403 0.1820; 0.4340 0.8403 0.4322; 0.3133 0.8401 0.6833; 0.4329 0.8411 0.9299; 0.6358 0.1444 0.1241; 0.6183 0.1456 0.3735; 0.6327 0.1481 0.6238; 0.6099 0.1445 0.8748; 0.5677 0.4108 0.1797; 0.6837 0.4112 0.4298; 0.5658 0.4133 0.6822; 0.6840 0.4124 0.9295; 0.6336 0.6449 0.1250; 0.6173 0.6455 0.3747; 0.6339 0.6464 0.6249; 0.6151 0.6469 0.8755; 0.5666 0.9102 0.1797; 0.6844 0.9125 0.4309; 0.5643 0.9117 0.6801; 0.6850 0.9119 0.9306; 0.8926 0.0988 0.1127; 0.8691 0.1045 0.3686; 0.8830 0.1055 0.6201; 0.8530 0.1202 0.8642; 0.8179 0.3359 0.1807; 0.9348 0.3389 0.4270; 0.8168 0.3433 0.6755; 0.9315 0.3467 0.9283; 0.8834 0.6048 0.1249; 0.8670 0.6054 0.3746; 0.8836 0.6067 0.6245; 0.8662 0.6176 0.8758; 0.8141 0.8357 0.1864; 0.9347 0.8401 0.4303; 0.8170 0.8412 0.6817", "N": "0.9421 0.8686 0.9406"}}, "notes_on_the_results": {"doubts": ["The cell that is listed as tetragonal is so only on average. It has distorted with the cell's own period, and only 35% of the Hf and Zr that could have eight bonds keep them. An undistorted tetragonal phase would lie higher."]}, "run_times": ["one phase's search with PET-MAD, and its r²SCAN+rVV10 relaxations in our DFT code, 10 runs (96 atoms): 509 to 2,907 s each on 8 vCPUs (AMD EPYC, Intel Xeon).", "tighter r²SCAN+rVV10 relaxations of the phases in our DFT code, 5 runs (96 atoms): 91 to 230 s each on 8 vCPUs (Intel Xeon).", "r²SCAN+rVV10 single points in our DFT code, with a search for lower electronic states and Bader charges (96 atoms): 8,554 s on 8 vCPUs (Intel Xeon).", "the phases, bands and saddle relaxed again in r²SCAN, in our DFT code, with steps from PET-MAD (96 atoms): 5,431 s on 8 vCPUs (Intel Xeon).", "tighter r²SCAN relaxations of the phases in our DFT code (96 atoms): 891 s on 8 vCPUs (Intel Xeon).", "r²SCAN single points in our DFT code, with a search for lower electronic states (96 atoms): 1,669 s on 8 vCPUs (Intel Xeon).", "the phases, bands and saddle relaxed again in PBEsol, in our DFT code, with steps from PET-MAD (96 atoms): 1,761 s on 8 vCPUs (Intel Xeon).", "tighter PBEsol relaxations of the phases in our DFT code (96 atoms): 469 s on 8 vCPUs (AMD EPYC).", "PBEsol single points in our DFT code, with a search for lower electronic states (96 atoms): 379 s on 8 vCPUs (Intel Xeon).", "the phases, bands and saddle relaxed again in LDA, in our DFT code, with steps from PET-MAD (96 atoms): 5,089 s on 8 vCPUs (Intel Xeon).", "tighter LDA relaxations of the phases in our DFT code (96 atoms): 436 s on 8 vCPUs (AMD EPYC).", "LDA single points in our DFT code, with a search for lower electronic states (96 atoms): 359 s on 8 vCPUs (Intel Xeon).", "HSE06 single points in our DFT code, with a search for lower electronic states (96 atoms): 3,940 s on 16 vCPUs (AMD EPYC).", "HSE06 single points in our DFT code, with a search for lower electronic states (96 atoms): 95 s on one H100."]}